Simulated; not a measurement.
{"formula": "AgZnMn4Se8", "space_group": "F-43m", "property": "phonon spectrum", "method": {"name": "harmonic phonons by finite displacements in r²SCAN", "program": "The DFT code for the forces and phonopy 4.13 for the interpolation, with our own scripts for the force constants and sums", "known_error": "In our tests on crystals that r²SCAN makes magnetic metals, the highest optical frequency at Γ, without any longitudinal shift, was typically 4% from the measured one and at worst 19% (12 crystals), but it gave a stable ferromagnet (hcp Co) a large imaginary mode in two programs."}, "notes": ["The force constants are from frozen waves at 3 distinct wavevectors, on a superlattice that is at least 15 Å across.", "The electrons are smeared by 0.15 eV, which weakens any anomaly that comes from the Fermi surface.", "The sums over the modes are given whether or not the crystal survives to each temperature, and leave out anharmonicity, thermal expansion, the electrons' part and the spins' part.", "The k-points can move a metal's low modes far: in our tests a denser mesh raised one by half in one metal, and made a large imaginary one real in another.", "An instability that the Fermi surface causes between the calculated wavevectors could be missed, as could a weak one to a uniform strain.", "The Debye temperature is that of a Debye spectrum with the same mean frequency, and can lie far from the usual one, which rests on the sound waves.", "The dispersion's lines are in the reciprocal axes of the conventional cell, and run from Γ up to the wave that doubles the primitive cell. A point with * is interpolated, which is least sure for the lowest branches, and can make a real mode imaginary.", "The remaining notes are on the crystal's structure and ground state.", "Without a U, r²SCAN can turn an insulating sulfide or selenide with moments into a metal, as r²SCAN did GaV₄S₈ in our tests, though most such metals had no gap in HSE06 either.", "r²SCAN can give a metal moments that are too large, or that the real one lacks, and can choose the wrong order."], "caution": "The crystal's structure or ground state is in some doubt; see the notes after the results.", "values": {"has_imaginary_modes": false, "highest_frequency_cm-1": 258, "optical_frequencies_at_gamma_cm-1": [59, 59, 59, 73, 73, 73, 82, 82, 82, 94, 94, 94, 102, 102, 119, 119, 134, 134, 134, 174, 174, 174, 180, 187, 187, 187, 197, 197, 197, 197, 197, 213, 217, 217, 217, 247, 247, 247, 258], "frequencies_at_zone_boundary_cm-1": {"L": [34, 34, 51, 51, 65, 71, 71, 72, 92, 92, 92, 104, 107, 108, 111, 111, 113, 113, 117, 117, 127, 127, 150, 163, 163, 170, 177, 177, 191, 193, 195, 196, 196, 211, 211, 215, 215, 231, 231, 238, 245, 250], "X": [45, 45, 61, 61, 74, 77, 80, 80, 81, 94, 94, 99, 99, 99, 99, 100, 108, 115, 118, 122, 127, 127, 159, 159, 160, 160, 176, 176, 189, 192, 192, 193, 206, 206, 219, 220, 222, 222, 232, 232, 237, 248]}, "dispersion_cm-1": {"(ζ, 0, 0)": {"ζ = 0": [0, 0, 0, 59, 59, 59, 73, 73, 73, 82, 82, 82, 94, 94, 94, 102, 102, 119, 119, 134, 134, 134, 174, 174, 174, 180, 187, 187, 187, 197, 197, 197, 197, 197, 213, 217, 217, 217, 247, 247, 247, 258], "ζ = 1/2*": [33, 33, 52, 61, 61, 68, 69, 69, 74, 82, 88, 88, 95, 105, 106, 106, 109, 118, 124, 127, 127, 127, 164, 167, 167, 173, 180, 180, 191, 194, 195, 195, 202, 203, 203, 218, 218, 230, 240, 240, 241, 253], "ζ = 1": [45, 45, 61, 61, 74, 77, 80, 80, 81, 94, 94, 99, 99, 99, 99, 100, 108, 115, 118, 122, 127, 127, 159, 159, 160, 160, 176, 176, 189, 192, 192, 193, 206, 206, 219, 220, 222, 222, 232, 232, 237, 248]}, "(ζ, ζ, 0)": {"ζ = 0": [0, 0, 0, 59, 59, 59, 73, 73, 73, 82, 82, 82, 94, 94, 94, 102, 102, 119, 119, 134, 134, 134, 174, 174, 174, 180, 187, 187, 187, 197, 197, 197, 197, 197, 213, 217, 217, 217, 247, 247, 247, 258], "ζ = 1/2*": [29, 45, 55, 61, 66, 67, 73, 74, 81, 83, 85, 100, 104, 109, 109, 110, 114, 116, 120, 122, 125, 126, 154, 163, 164, 169, 177, 179, 190, 193, 193, 196, 199, 207, 211, 214, 220, 231, 235, 236, 241, 250], "ζ = 1": [45, 45, 61, 61, 74, 77, 80, 80, 81, 94, 94, 99, 99, 99, 99, 100, 108, 115, 118, 122, 127, 127, 159, 159, 160, 160, 176, 176, 189, 192, 192, 193, 206, 206, 219, 220, 222, 222, 232, 232, 237, 248]}, "(ζ, ζ, ζ)": {"ζ = 0": [0, 0, 0, 59, 59, 59, 73, 73, 73, 82, 82, 82, 94, 94, 94, 102, 102, 119, 119, 134, 134, 134, 174, 174, 174, 180, 187, 187, 187, 197, 197, 197, 197, 197, 213, 217, 217, 217, 247, 247, 247, 258], "ζ = 1/4*": [22, 22, 54, 58, 58, 68, 68, 68, 68, 88, 88, 89, 100, 100, 101, 108, 108, 121, 121, 128, 129, 129, 164, 170, 170, 174, 181, 181, 191, 195, 196, 196, 198, 204, 204, 216, 216, 232, 240, 240, 245, 255], "ζ = 1/2": [34, 34, 51, 51, 65, 71, 71, 72, 92, 92, 92, 104, 107, 108, 111, 111, 113, 113, 117, 117, 127, 127, 150, 163, 163, 170, 177, 177, 191, 193, 195, 196, 196, 211, 211, 215, 215, 231, 231, 238, 245, 250]}}, "density_of_states": {"bin_width_cm-1": 20, "percent_of_modes": [0, 3, 6, 12, 9, 16, 8, 3, 11, 11, 9, 9, 4]}, "mean_frequency_cm-1": 143, "mean_frequency_by_element_cm-1": {"Ag": 95, "Zn": 131, "Mn": 179, "Se": 132}, "debye_temperature_of_the_mean_frequency_K": 274, "widest_gap_cm-1": 15, "branch_groups": [{"branches": 22, "range_cm-1": [0, 134], "kinetic_energy_percent": {"Se": 69, "Mn": 13, "Ag": 10}}, {"branches": 20, "range_cm-1": [149, 258], "kinetic_energy_percent": {"Mn": 46, "Se": 44}}], "zero_point_energy_meV_per_atom": 26.5, "vibrational_free_energy_meV_per_atom": {"50 K": 26, "100 K": 21, "200 K": -2, "298 K": -36, "600 K": -184, "1000 K": -439}, "vibrational_entropy_J_per_K_mol_atoms": {"50 K": 5.0, "100 K": 14.3, "200 K": 28.4, "298 K": 37.7, "600 K": 54.8, "1000 K": 67.4}, "isochoric_heat_capacity_J_per_K_mol_atoms": {"50 K": 9.1, "100 K": 17.5, "200 K": 22.6, "298 K": 23.8, "600 K": 24.7, "1000 K": 24.8}, "isochoric_specific_heat_at_298_K_J_per_g_K": 0.325, "mean_on_site_force_constant_N_per_m": {"Ag": 75, "Zn": 75, "Mn": 115, "Se": 96}, "rms_displacement_along_one_axis_at_298_K_Å": {"Ag": 0.132, "Zn": 0.113, "Mn": 0.107, "Se": 0.109}, "rms_displacement_along_one_axis_at_0_K_Å": {"Ag": 0.047, "Zn": 0.049, "Mn": 0.047, "Se": 0.045}}, "structure": {"cell": {"a": 10.707}, "sites": [["Ag", "4a", 0, 0, 0], ["Zn", "4c", 0.25, 0.25, 0.25], ["Mn", "16e", 0.6258, 0.6258, 0.6258], ["Se", "16e", 0.3833, 0.3833, 0.3833], ["Se", "16e", 0.8628, 0.8628, 0.8628]], "relaxed_in": "r²SCAN", "starting_structure": "a calculated one, made by putting other elements into a structure from the Materials Project or the Crystallography Open Database and relaxing it with the learned potential PET-OMat"}, "ground_state": {"method": "r²SCAN", "program": "dft", "energy_above_hull_meV_per_atom": 16, "magnetic_order": "ferromagnetic"}, "notes_on_the_results": {"notes": ["The zone's boundary is listed only where a wave doubles the cell. The softest mode there has 57% of its kinetic energy on Se, 21% on Ag and 21% on Mn, and moves the atoms mostly across the wavevector. Ag moves furthest.", "The forces are those of its calculated ferromagnetic order at 0 K.", "The remaining notes are on the crystal's structure and ground state.", "The Mn ions lie on a symmetry axis and, by a rough count from the net moment, may have their d level partly filled, and no run started from a Jahn–Teller distortion that alternates from ion to ion. So r²SCAN could have missed a gap that needs such a distortion, or an order of the orbitals or charges."]}, "run_times": {"this_property": ["r²SCAN single point (14 atoms, 128 k-points, spin-polarised): 45 s on 4 vCPUs (AMD EPYC).", "r²SCAN single point, 24 runs (spin-polarised): from 43 s to 2.2 min (both of those: 14 atoms, 128 k-points) on 16 vCPUs, summing to 38 min.", "phonopy, phonon spectrum and thermal properties from given force constants (14 atoms): 2 s on 4 vCPUs (AMD EPYC).", "phonopy, phonon density of states from given force constants (14 atoms): 1 s on 4 vCPUs (AMD EPYC).", "phonopy, phonon dispersion from given force constants (14 atoms): 1 s on 4 vCPUs (AMD EPYC).", "Together these used 10 vCPU-hours."]}}